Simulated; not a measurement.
{"formula": "Rb4HfO4", "space_group": "P-1", "property": "elastic stiffness", "method": {"name": "r²SCAN, from the stresses under strains of about 1% with the atoms relaxed, at 0 K", "program": "dft", "known_error": "In our tests of r²SCAN on semiconductors and insulators without moments, the bulk modulus was typically 6% from the measured one (167 crystals), and the shear modulus 4%, mostly too high (57)."}, "notes": ["The constants are the independent ones, in Voigt's notation, with x along a and y in the plane of a and b.", "The first three moduli are a polycrystal's, as Hill's means of Reuss's and Voigt's bounds, and they give the sound speeds and the Debye temperature. The hydrostatic bulk modulus is a single crystal's, in the limit of zero pressure. The minimum conductivity is Cahill's estimate of what vibrations alone would carry in the same solid fully disordered, at high temperature, and isn't the crystal's.", "An elastically stable crystal can still have unstable vibrations.", "The values leave out spin–orbit coupling.", "The remaining notes are on the crystal's structure and ground state.", "The gap in r²SCAN is typically 20 to 30% too narrow, by our tests."], "structure": {"cell": {"a": 6.821, "b": 6.824, "c": 10.166, "alpha": 71.69, "beta": 79.36, "gamma": 66.41}, "sites": [["Rb", "2i", 0.2159, 0.4642, 0.1207], ["Rb", "2i", 0.2367, 0.262, 0.5298], ["Rb", "2i", 0.2606, 0.9089, 0.3356], ["Rb", "2i", 0.2756, 0.0105, 0.9424], ["Hf", "2i", 0.2766, 0.6551, 0.7462], ["O", "2i", 0.0457, 0.7939, 0.872], ["O", "2i", 0.1374, 0.6611, 0.5918], ["O", "2i", 0.4469, 0.3539, 0.8511], ["O", "2i", 0.4602, 0.8317, 0.6898]], "relaxed_in": "r²SCAN", "starting_structure": "a calculated one from the Open Quantum Materials Database"}, "values": {"bulk_modulus_GPa": 33.9, "shear_modulus_GPa": 13.0, "young_modulus_GPa": 34.6, "poisson_ratio": 0.33, "elastically_stable": true, "elastic_constants_GPa": {"C11": 57.3, "C12": 21.5, "C13": 24.7, "C22": 56.5, "C23": 28.1, "C33": 48.0, "C44": 13.5, "C55": 13.7, "C66": 13.0, "C14": -2.1, "C15": 5.9, "C16": -2.3, "C24": 4.0, "C25": 4.1, "C26": 2.2, "C34": -5.1, "C35": 0.6, "C36": 3.4, "C45": -0.3, "C46": 0.9, "C56": -0.6}, "density_g_per_cm3": 4.73, "hydrostatic_bulk_modulus_GPa": 33.3, "bulk_modulus_bounds_GPa": [33.3, 34.5], "shear_modulus_bounds_GPa": [12.1, 13.9], "universal_anisotropy_index": 0.76, "bulk_over_shear_modulus": 2.61, "young_moduli_along_x_y_z_GPa": [40.4, 34.6, 25.7], "linear_compressibilities_along_x_y_z_per_TPa": [10.1, 8.72, 11.2], "longitudinal_sound_speed_km_per_s": 3.29, "transverse_sound_speed_km_per_s": 1.66, "mean_sound_speed_km_per_s": 1.86, "debye_temperature_K": 195, "minimum_lattice_thermal_conductivity_W_per_m_K": 0.46}, "ground_state": {"method": "r²SCAN", "program": "dft", "energy_above_hull_meV_per_atom": 0, "magnetic_order": "none"}, "run_times": {"this_property": ["r²SCAN relaxation in a fixed cell for the elastic constants, 13 runs (18 atoms, 60 k-points): from 17 s (3 steps) to 69 s (5 steps) on 16 vCPUs (Intel Xeon), summing to 7.4 min."]}}